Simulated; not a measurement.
{"material": "amorphous SiO₂/largely crystalline HfO₂ with an oxide layer of 75% Ti and 25% Ga", "family": "dipole layers between amorphous silica and largely crystalline hafnia", "design": {"dopant": "Ga", "codopant": "Ti", "share": 75}, "added_cations_1e14_per_cm2": {"Ga": 1.81, "Ti": 5.44}, "method": "Learned potentials made this structure. NEP89 quenched the two films, and PET-MAD relaxed them, and then, with every mass set to 25 u, melted the middle of the stack at 5000 K, held it at 3200 K for 4.5 ps, cooled it to 1400 K in 9 ps and then to 100 K, and relaxed it. r²SCAN at 500 eV (PAW, Γ point, dipole correction) then relaxed it for up to 12 steps, towards 0.12 eV/Å. Atoms tagged 0 stayed where the potentials put them, and those tagged 2 moved as one body. The undoped stacks' and crystalline oxides' values were calculated beforehand in the DFT code, with the same PAW files. A threshold shift is the vacuum step of a blank, which is the same stack with a layer of HfO₂, less this stack's.", "check_against_measurements": "This method missed its check: for six elements, differences between mean shifts were 0.32 V off, where 0.25 was allowed and predicting no change gives 0.44. That supports a large change's direction, and not its size. The other quantities are unchecked. No measured shift was compared for Ga. Measured with Ti alone, in other stacks: about +0.25 V for 1 nm of its oxide (Maeng et al., Applied Physics Letters 96, 082905, 2010).", "limits": "There is no silicon channel, gate metal or fixed charge, and the layer was put at the interface by hand. The potentials have no explicit long-range electrostatics. PET-MAD's energies favour large dipoles more than r²SCAN's do, so it probably exaggerates differences between layers. The slab's free faces can set its gap. The melt's height is fixed by an assumed volume for each oxide, which the added thickness mostly repeats.", "note": "This is one small glass. Its step scatters from glass to glass by 0.6 to 1.2 V, depending on the layer, so only the mean of many is a prediction. A state's shares are as the DFT code divides it among the atoms, and another division would give other shares.", "zero_of_the_shifts": "The blank only adds HfO₂ to HfO₂, which should shift nothing, yet its vacuum step lies 0.26 ± 0.05 V from that of the stack with no layer, for an unknown cause. So the zero of these shifts is unsure by about that much, and those from the blank were mostly more negative than the measured ones.", "threshold_shift_of_all_cells_V": {"mean": 0.003, "standard_error": 0.065, "cells": 126, "mean_from_the_stack_with_no_layer": 0.259}, "r2SCAN": {"vacuum_step_hafnia_less_silica_eV": 0.704, "slab_gap_eV": 2.061, "highest_filled_state_shares": {"O": 0.94, "Si": 0.0, "Hf": 0.06, "Ti": 0.0, "Ga": 0.0}, "lowest_empty_state_shares": {"O": 0.2, "Si": 0.01, "Hf": 0.01, "Ti": 0.78, "Ga": 0.0}, "threshold_shift_V": -1.655, "largest_force_left_eV_per_angstrom": 0.201, "dopants": {"Ga": {"effective_coordination_number": 3.93, "oxygen_bond_angstrom": 1.856, "share_of_its_oxygens_on_Si": 0.62, "share_of_its_oxygens_on_Hf": 0.38}, "Ti": {"effective_coordination_number": 4.42, "oxygen_bond_angstrom": 1.879, "share_of_its_oxygens_on_Si": 0.27, "share_of_its_oxygens_on_Hf": 0.64}}, "Si_O_Si_bridges": 41, "oxygens_on_one_Si": 13, "O_O_bonds": 0}, "structure_from_the_learned_potentials": {"cell_angstrom": [10.5, 10.5, 29.0], "elements": "O O O O Si O O Si O O O Si O O Si O O Si O O O O O O O O O O Si O Si O Si O O Si O Si O O O O Si O Si O O Si O O Si Si Si O O Si O O O O O Si Si O Si Si O Si Si Si O O O O O O O O O O Hf Hf Hf Hf Hf O Hf O O Hf Hf O O O O O O O O Hf O O O Hf Hf O Hf O O Hf Hf O Hf O O Hf O O O O O O Hf O O Hf Hf Hf O O Hf Hf Hf O Hf O O O O O O O O O Ti O O Ga O Ti O O O Ti O Ti Ti O O O O O O O Ti O Ga", "tags": "01000010101100001000110010110110011101110110101010101000111111100011011021212121222121112212122222112212122111122221211112211211211122221111122111111111111111111111111", "positions_angstrom": [[1.927, 1.31, 7.77], [7.618, 10.479, 17.97], [3.949, 4.829, 5.999], [0.362, 1.265, 5.649], [1.901, 1.433, 6.137], [4.692, 8.739, 5.515], [4.736, 6.113, 11.69], [2.369, 4.428, 6.129], [1.471, 1.3, 12.323], [0.579, 6.617, 7.573], [0.814, 5.404, 17.989], [4.375, 6.832, 16.207], [9.398, 4.539, 7.35], [5.057, 4.369, 8.2], [8.849, 8.543, 6.195], [2.846, 0.21, 5.623], [0.696, 9.237, 12.105], [0.757, 1.27, 8.887], [10.086, 7.746, 5.474], [2.122, 8.178, 5.994], [9.495, 0.581, 11.753], [9.347, 4.114, 11.523], [7.41, 8.107, 5.562], [7.438, 3.297, 8.575], [5.224, 2.467, 9.882], [5.612, 6.641, 6.809], [4.843, 8.06, 9.9], [2.695, 7.684, 11.498], [5.364, 5.053, 6.769], [1.463, 3.896, 11.727], [4.63, 2.582, 13.39], [6.166, 9.104, 7.633], [8.04, 3.655, 7.098], [3.101, 3.06, 13.47], [0.263, 5.155, 9.674], [8.555, 8.085, 9.322], [9.86, 1.13, 8.082], [0.567, 0.208, 11.557], [4.776, 1.467, 12.198], [0.454, 2.603, 9.756], [2.357, 2.89, 5.576], [7.597, 9.425, 12.853], [5.98, 5.137, 11.873], [6.804, 4.389, 6.288], [1.612, 2.814, 12.919], [1.598, 4.3, 7.585], [5.064, 8.484, 12.721], [5.981, 8.136, 6.325], [7.042, 0.919, 11.14], [1.528, 5.65, 5.374], [5.497, 1.156, 10.764], [9.491, 1.085, 6.495], [6.041, 3.674, 9.26], [8.904, 10.156, 6.043], [3.611, 9.394, 7.821], [0.962, 7.053, 6.056], [4.812, 6.005, 14.863], [8.298, 9.372, 10.177], [8.479, 6.709, 10.022], [0.985, 0.108, 9.973], [6.463, 4.632, 10.459], [8.099, 10.296, 11.589], [4.324, 7.678, 11.465], [8.875, 8.168, 7.769], [4.966, 9.235, 8.712], [0.256, 5.11, 8.088], [1.712, 7.777, 13.916], [0.221, 3.895, 10.701], [3.306, 9.262, 6.221], [1.289, 7.758, 12.377], [5.062, 0.008, 9.718], [8.444, 2.309, 6.275], [2.573, 6.579, 23.564], [4.461, 0.554, 17.628], [2.569, 1.33, 23.567], [5.959, 0.192, 19.952], [6.071, 9.019, 23.622], [9.636, 5.387, 19.941], [4.318, 1.37, 21.612], [1.881, 10.096, 16.305], [9.572, 5.208, 22.092], [4.321, 2.623, 23.196], [0.822, 7.872, 23.194], [6.395, 4.064, 18.163], [7.82, 7.872, 23.194], [0.488, 3.038, 14.049], [0.806, 6.824, 19.455], [9.522, 0.391, 16.434], [7.82, 1.372, 21.611], [0.821, 2.622, 23.195], [2.436, 3.961, 18.38], [2.572, 9.02, 23.626], [5.612, 3.955, 13.032], [0.823, 4.093, 21.806], [0.817, 1.371, 21.61], [2.572, 3.771, 23.624], [9.57, 6.576, 23.564], [7.818, 6.622, 21.609], [0.606, 2.93, 18.562], [2.412, 9.578, 18.428], [6.069, 6.579, 23.564], [9.571, 3.768, 23.617], [6.695, 10.11, 15.458], [2.574, 10.458, 22.097], [9.505, 9.582, 18.323], [6.071, 1.33, 23.567], [6.071, 5.208, 22.093], [5.17, 8.267, 15.936], [8.162, 2.148, 14.613], [7.815, 6.812, 19.42], [4.344, 1.594, 19.55], [7.821, 9.345, 21.806], [6.071, 10.459, 22.096], [9.572, 9.016, 23.617], [6.072, 3.77, 23.621], [7.569, 1.388, 19.523], [4.319, 6.62, 21.607], [7.877, 8.039, 17.441], [6.203, 8.017, 19.36], [0.689, 0.288, 18.472], [8.23, 5.537, 17.739], [4.321, 4.093, 21.807], [4.321, 7.87, 23.194], [8.596, 5.145, 14.879], [9.174, 0.154, 19.948], [7.822, 2.623, 23.195], [5.946, 9.288, 17.643], [0.678, 1.523, 16.964], [4.321, 9.343, 21.807], [2.742, 5.504, 19.762], [1.352, 8.231, 15.775], [4.324, 6.982, 19.48], [9.573, 10.458, 22.094], [0.825, 9.344, 21.808], [2.572, 5.208, 22.094], [7.821, 4.095, 21.805], [8.331, 3.237, 18.951], [4.154, 8.579, 18.198], [6.009, 2.758, 19.722], [9.496, 7.949, 19.61], [7.187, 7.228, 14.796], [9.572, 1.326, 23.567], [0.82, 6.619, 21.61], [9.963, 7.501, 15.722], [6.481, 5.28, 14.59], [6.872, 2.175, 17.175], [6.452, 4.48, 16.083], [4.215, 2.016, 16.466], [9.818, 3.198, 16.529], [9.785, 4.203, 18.401], [0.765, 8.293, 17.892], [2.916, 0.134, 19.969], [0.073, 6.738, 12.071], [9.362, 3.474, 14.818], [4.818, 6.08, 17.613], [7.749, 1.054, 16.074], [8.472, 6.757, 16.155], [6.174, 5.452, 19.796], [2.781, 7.02, 16.337], [7.284, 5.806, 12.574], [4.446, 3.369, 17.79], [5.024, 2.035, 14.84], [2.453, 7.974, 19.772], [2.406, 2.502, 16.643], [6.343, 8.764, 14.137], [2.848, 2.837, 19.833], [8.994, 5.913, 11.684]]}, "structure_after_r2SCAN": {"cell_angstrom": [10.5, 10.5, 29.0], "elements": "O O O O Si O O Si O O O Si O O Si O O Si O O O O O O O O O O Si O Si O Si O O Si O Si O O O O Si O Si O O Si O O Si Si Si O O Si O O O O O Si Si O Si Si O Si Si Si O O O O O O O O O O Hf Hf Hf Hf Hf O Hf O O Hf Hf O O O O O O O O Hf O O O Hf Hf O Hf O O Hf Hf O Hf O O Hf O O O O O O Hf O O Hf Hf Hf O O Hf Hf Hf O Hf O O O O O O O O O Ti O O Ga O Ti O O O Ti O Ti Ti O O O O O O O Ti O Ga", "tags": "01000010101100001000110010110110011101110110101010101000111111100011011021212121222121112212122222112212122111122221211112211211211122221111122111111111111111111111111", "positions_angstrom": [[1.927, 1.31, 7.77], [8.194, 10.688, 17.531], [3.949, 4.829, 5.999], [0.362, 1.265, 5.649], [1.901, 1.433, 6.137], [4.692, 8.739, 5.515], [4.728, 6.164, 11.634], [2.369, 4.428, 6.129], [1.827, 1.31, 12.089], [0.579, 6.617, 7.573], [1.273, 5.648, 17.568], [4.761, 7.095, 15.911], [9.398, 4.539, 7.35], [5.057, 4.369, 8.2], [8.849, 8.543, 6.195], [2.846, 0.21, 5.623], [0.964, 9.352, 12.309], [0.757, 1.27, 8.887], [10.086, 7.746, 5.474], [2.122, 8.178, 5.994], [9.731, 0.671, 11.733], [9.574, 4.182, 11.738], [7.41, 8.107, 5.562], [7.438, 3.297, 8.575], [5.305, 2.518, 9.945], [5.612, 6.641, 6.809], [4.938, 8.051, 9.832], [2.774, 7.827, 11.264], [5.364, 5.053, 6.769], [1.651, 3.908, 11.669], [5.007, 2.626, 13.202], [6.166, 9.104, 7.633], [8.04, 3.655, 7.098], [3.466, 3.057, 13.236], [0.267, 5.109, 9.671], [8.725, 8.061, 9.336], [9.86, 1.13, 8.082], [0.787, 0.22, 11.536], [5.164, 1.371, 12.171], [0.465, 2.581, 9.797], [2.357, 2.89, 5.576], [7.763, 9.488, 12.596], [6.04, 5.278, 11.722], [6.804, 4.389, 6.288], [1.966, 2.766, 12.782], [1.598, 4.3, 7.585], [5.16, 8.58, 12.577], [5.981, 8.136, 6.325], [7.313, 0.954, 10.813], [1.528, 5.65, 5.374], [5.722, 1.143, 10.671], [9.491, 1.085, 6.495], [6.062, 3.719, 9.253], [8.904, 10.156, 6.043], [3.611, 9.394, 7.821], [0.962, 7.053, 6.056], [5.176, 6.171, 14.616], [8.689, 9.41, 10.105], [8.556, 6.68, 9.99], [1.052, 0.064, 9.922], [6.515, 4.819, 10.294], [8.354, 10.384, 11.43], [4.395, 7.747, 11.396], [8.875, 8.168, 7.769], [4.966, 9.235, 8.712], [0.256, 5.11, 8.088], [1.923, 7.417, 13.689], [0.334, 3.893, 10.743], [3.306, 9.262, 6.221], [1.441, 7.79, 12.232], [5.134, 0.037, 9.664], [8.444, 2.309, 6.275], [3.065, 6.746, 23.129], [4.635, 0.773, 17.3], [3.061, 1.497, 23.132], [6.435, 0.319, 19.372], [6.563, 9.186, 23.188], [10.09, 5.606, 19.509], [4.81, 1.536, 21.178], [2.223, 10.388, 15.608], [10.064, 5.375, 21.658], [4.814, 2.79, 22.762], [1.314, 8.038, 22.759], [6.838, 4.231, 17.863], [8.312, 8.039, 22.759], [0.901, 2.82, 13.988], [1.279, 7.07, 19.036], [9.906, 0.711, 15.918], [8.312, 1.539, 21.177], [1.314, 2.788, 22.76], [2.845, 4.181, 17.966], [3.064, 9.187, 23.191], [5.869, 4.022, 12.798], [1.315, 4.26, 21.371], [1.309, 1.538, 21.176], [3.064, 3.938, 23.189], [10.062, 6.743, 23.13], [8.311, 6.789, 21.175], [1.022, 3.158, 17.986], [2.941, 9.872, 17.96], [6.562, 6.745, 23.129], [10.064, 3.934, 23.183], [7.088, 10.333, 15.057], [3.066, 10.625, 21.663], [10.084, 9.883, 17.861], [6.563, 1.496, 23.132], [6.563, 5.375, 21.658], [5.564, 8.516, 15.634], [8.423, 2.462, 14.238], [8.332, 7.0, 19.034], [4.745, 1.85, 19.165], [8.313, 9.512, 21.372], [6.563, 10.625, 21.662], [10.064, 9.183, 23.183], [6.564, 3.937, 23.186], [8.073, 1.597, 19.09], [4.811, 6.786, 21.172], [8.149, 8.198, 17.109], [6.668, 8.172, 19.145], [1.218, 0.594, 17.836], [8.774, 5.789, 17.315], [4.813, 4.26, 21.372], [4.813, 8.037, 22.76], [9.005, 5.426, 14.326], [9.732, 0.391, 19.501], [8.314, 2.79, 22.76], [6.499, 9.485, 17.585], [1.108, 1.83, 16.271], [4.813, 9.51, 21.373], [3.176, 5.723, 19.362], [1.707, 8.494, 15.353], [4.725, 7.208, 19.119], [10.065, 10.625, 21.66], [1.317, 9.511, 21.373], [3.064, 5.375, 21.659], [8.313, 4.261, 21.37], [8.776, 3.438, 18.494], [4.664, 8.82, 17.893], [6.482, 2.905, 19.407], [9.987, 8.192, 19.117], [7.496, 7.396, 14.531], [10.064, 1.493, 23.132], [1.312, 6.786, 21.175], [10.24, 7.954, 15.381], [6.841, 5.48, 14.333], [7.194, 2.278, 16.88], [6.978, 4.675, 15.819], [4.596, 2.236, 16.175], [10.126, 3.552, 16.057], [10.231, 4.45, 17.922], [1.275, 8.572, 17.433], [3.345, 0.338, 19.567], [0.142, 6.976, 11.737], [9.688, 3.7, 14.339], [5.199, 6.309, 17.283], [8.098, 1.266, 15.681], [8.847, 7.017, 15.797], [6.708, 5.609, 19.39], [3.202, 7.409, 16.03], [7.339, 6.013, 12.358], [4.888, 3.564, 17.495], [5.504, 2.191, 14.638], [2.893, 8.223, 19.336], [2.85, 2.855, 16.18], [6.529, 8.928, 13.966], [3.214, 3.043, 19.422], [9.115, 6.002, 11.724]]}, "run_times": ["melt and quench of 2 cells with the learned potential PET-MAD, 64 runs (167 atoms): 2,525 to 5,817 s each on 4 vCPUs (AMD EPYC, Intel Xeon).", "r²SCAN relaxation, 128 runs (167 atoms): 104 to 1,191 s each on 16 vCPUs (AMD EPYC, Intel Xeon).", "HSE06 single point, 4 runs (167 atoms): 773 to 1,158 s each on 16 vCPUs (Intel Xeon)."]}